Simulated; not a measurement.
{"formula": "AgZr2F11", "space_group": "Ibam", "property": "refractive index and optical absorption", "method": {"name": "r²SCAN by independent particles, moved to HSE06's gap, without excitons, local fields, phonons or spin–orbit coupling", "program": "dft", "known_error": "In our tests on 54 crystals with direct gaps over 1.2 eV, it missed the refractive index measured below the gap by 3% on average, while Abbe numbers were about a quarter too high, and absorption near the edge was often only half the measured."}, "notes": ["If this gap lies between the filled and the empty d levels of Ag, excitations within that shell can absorb light far below it.", "The onsets share the error of HSE06's gap. In our one test on a compound with trivalent Cu, Ag or Au, the mixed-valent AgO, HSE06's gap was a few tenths of an eV narrower than the measured one, though it often overstates other metals' gaps between d levels.", "The remaining notes are on the crystal's structure and ground state.", "In our tests on oxides and fluorides of Cu or Ag that is beyond divalent, the gap in r²SCAN was typically 45 to 65% narrower than HSE06's, which may itself be too wide."], "caution": "Some of these results are doubtful; see the notes after them.", "structure": {"cell": {"a": 7.825, "b": 10.237, "c": 10.369}, "sites": [["Ag", "4a", 0, 0, 0.25], ["Zr", "8j", 0.0785, 0.3065, 0], ["F", "4d", 0.5, 0, 0], ["F", "8j", 0.1864, 0.7004, 0], ["F", "16k", 0.0142, 0.1331, 0.1204], ["F", "16k", 0.1748, 0.3681, 0.1593]], "relaxed_in": "r²SCAN", "starting_structure": "a calculated one from the Alexandria database"}, "values": {"refractive_index_at_long_wavelengths": 1.65, "electronic_permittivity": 2.71, "refractive_index_at_589_nm": 1.7, "refractive_index_at_589_nm_by_polarisation": {"along a": 1.5, "along b": 1.75, "along c": 1.82}, "birefringence_at_long_wavelengths": 0.26, "birefringence_at_589_nm": 0.315, "abbe_number": 14, "onset_of_direct_absorption_at_1_per_μm_eV": 2.87, "onset_above_band_gap_eV": 0.06, "onset_of_direct_absorption_at_10_per_μm_eV": 4.0, "direct_absorption_at_589_nm_per_μm": 0, "efficiency_of_an_ideal_solar_cell_0.5_μm_thick_by_direct_absorption_percent": 5.2}, "ground_state": {"method": "r²SCAN", "program": "dft", "energy_above_hull_meV_per_atom": 100, "magnetic_order": "none"}, "notes_on_the_results": {"notes": ["Every transition is moved up by 1.44 eV, which makes the least direct gap 2.82 eV, as in HSE06. That is also its band gap, to within 0.02 eV.", "The transition across r²SCAN's least direct gap, at Γ, is forbidden or nearly so: its Kane energy 2|p|²/m is under 0.01 eV. No transition at that point up to 3.0 eV higher has a mean Kane energy of 1 eV.", "Some polarisation reaches 1 per μm at 2.83 eV, and at 3.18 eV all of them do, a spread of 0.36 eV. By axis, it is first reached at 3.18 eV along a, 3.02 eV along b and 2.83 eV along c. In between, the strongest absorption falls back to 1.4 per μm, at 3.04 eV.", "Up to 10 eV, the mean ε₂, smoothed by 0.1 eV, has peaks of 2.0 at 4.3 eV, 1.5 at 5.1 eV, 2.5 at 6.9 eV and 1.5 at 9.7 eV.", "Sunlight (AM1.5G) offers 3.0 mA/cm² above the band gap of 2.81 eV, of which a film 500 nm thick on a mirror, with no reflection at its front, absorbs 2.3. With only the radiative loss of a perfect absorber with that gap, a film's efficiency would be 5.2%. That is as uncertain as the absorption near the edge.", "The shift exceeds the gap that it corrects, so the strength of the absorption near the edge is uncertain.", "In hindsight, the test on AgO probably shows no error of HSE06's."]}, "run_times": {"this_property": ["HSE06 single point with band energies (28 atoms, 45 k-points, bands at 6 k-points): 74 s on 16 vCPUs (Intel Xeon).", "r²SCAN single point with independent-particle optics (28 atoms, 45 k-points, 227 bands, k·p interpolation between the k-points): 66 s on 4 vCPUs (AMD EPYC).", "r²SCAN single point with independent-particle optics (28 atoms, 45 k-points, 1 k-point for the optics, 57 empty bands): 22 s on 4 vCPUs (AMD EPYC).", "Together these used 26 vCPU-minutes."]}}